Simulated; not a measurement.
{"formula": "LaBe13", "space_group": "Fm-3c", "property": "electric field gradients and quadrupole couplings", "method": {"name": "r²SCAN", "program": "dft", "known_error": "In our tests on 74 crystals, 83 quadrupole couplings of various elements lay typically 10% from the measured ones, and within 25% four times in five, though small ones can be far off."}, "notes": ["The gradients are for atoms at rest. Vzz is the tensor's principal value of largest size. A coupling is the size of eQVzz/h, for the isotope's tabulated quadrupole moment Q (Stone, IAEA, INDC(NDS)-0833, 2021). A site's number counts its element's sites in the structure's order."], "structure": {"cell": {"a": 10.408}, "sites": [["La", "8a", 0.25, 0.25, 0.25], ["Be", "8b", 0, 0, 0], ["Be", "96i", 0, 0.1117, 0.175]], "relaxed_in": "r²SCAN", "starting_structure": "a calculated one from the Materials Project"}, "values": {"sites": {"La": {"Vzz_1e21_V_per_m2": 0.0}, "Be1": {"Vzz_1e21_V_per_m2": 0.0}, "Be2": {"Vzz_1e21_V_per_m2": 0.15, "asymmetry": 0.35, "Vzz_axis": "towards a neighbouring Be", "isotope": "9Be", "quadrupole_coupling_size_MHz": 0.187, "highest_NQR_line_MHz": 0.095}}}, "ground_state": {"method": "r²SCAN", "program": "dft", "energy_above_hull_meV_per_atom": 0, "magnetic_order": "none"}, "run_times": {"this_property": ["r²SCAN single point with electric field gradients, 2 runs (28 atoms): 9 s (7×7×7 k-mesh) and 9 s (6×6×6 k-mesh) on 4 vCPUs (AMD EPYC)."]}}